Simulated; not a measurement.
{"formula": "MgIrSn3", "space_group": "C2/m", "property": "relaxed structure and formation energy", "method": {"name": "r²SCAN", "program": "dft", "known_error": "On alloys and other crystals with few anions or none in our tests, it missed measured formation enthalpies by 0.05 eV per atom and volumes by 1.5% on average. Its competing phases and elements may have used any of our builds. Put on one zero, their energies agreed within 0.13 meV per atom in nine of ten, but about one magnetic run in fifty ended in another state."}, "notes": ["A learned potential took the relaxation's first steps, and DFT finished it. No distortion of lower symmetry was looked for, except any that an order of spins or orbitals brings, so the crystal may be unstable against one.", "The values with spin–orbit coupling rest on a further run, with no atom moved. All the others leave it out.", "The hull is built from a list of measured and predicted phases of these elements, in the same method. Most of those were relaxed by a learned potential and then loosely by DFT, which in a few left the potential's cell as it was.", "In our tests the cohesive energies of 22 transition metals missed by 0.4 eV per atom on average, and a compound carries its elements' errors in proportion.", "The states at the Fermi level are averaged over about 0.1 eV.", "A label such as Sn1 counts that element's sites, in the structure's order.", "The formation energy is relative to hcp Mg, fcc Ir and grey Sn.", "Our list of phases has no other structure of this formula, so none was compared.", "r²SCAN puts grey tin, the reference for Sn, about 0.1 eV per atom too far below white tin, the metal (against the real difference in Mehl et al., arXiv:2010.07168). So a metal's formation energy can be about 0.1 eV too high for each Sn atom, as our fit to measured intermetallics also finds, with a wide scatter. That changes its energy above the hull only where elemental Sn is a competing phase."], "values": {"formation_energy_eV_per_atom": -0.19, "energy_above_hull_meV_per_atom": 87, "cohesive_energy_eV_per_atom": 3.91, "band_gap_eV": 0.0, "states_at_fermi_level_per_eV_per_atom": 0.32, "unenhanced_sommerfeld_coefficient_mJ_per_K2_per_mol_of_atoms": 0.75, "density_g_per_cm3": 8.22, "volume_Å3_per_atom": 23.12, "magnetic_order": "none", "formation_energy_with_spin_orbit_eV_per_atom": -0.182, "band_gap_with_spin_orbit_eV": 0.0, "states_at_fermi_level_with_spin_orbit_per_eV_per_atom": 0.31, "dimensions_of_bonding": 3, "is_polar": false, "nearest_neighbours_Å": {"Ir–Sn": 2.65, "Mg–Ir": 2.66}, "neighbours": {"Mg": "2 Ir at 2.66 and 2.68 Å, 1 Mg at 2.84 Å and 5 Sn (1 at 2.90, 2 at 3.08 and 2 at 3.21 Å) [2 more Sn at 3.54 Å]", "Ir": "6 Sn at 2.65 to 2.85 Å and 2 Mg at 2.66 and 2.68 Å", "Sn1": "2 Ir at 2.65 and 2.85 Å, 1 Mg at 2.90 Å and 5 Sn (2 at 3.06, 1 at 3.25 and 2 at 3.35 Å)", "Sn2": "2 Ir at 2.70 and 2.77 Å (112° apart), 5 Sn at 3.05 to 3.40 Å and 2 Mg at 3.08 and 3.21 Å [1 more Mg at 3.54 Å]"}, "lowest_mixture_of_other_formulas": [{"formula": "MgIrSn2", "space_group": "Cmcm", "share_of_atoms": 0.8, "formation_energy_eV_per_atom": -0.346, "structure_is_by_analogy": true}, {"formula": "Sn", "share_of_atoms": 0.2}], "energy_above_that_mixture_meV_per_atom": 87}, "structure": {"cell": {"a": 9.937, "b": 8.609, "c": 6.658, "beta": 125.71}, "sites": [["Mg", "4i", 0.0554, 0, 0.2509], ["Ir", "4i", 0.2655, 0, 0.1217], ["Sn", "4i", 0.4084, 0, 0.6377], ["Sn", "8j", 0.2014, 0.1977, 0.7466]], "relaxed_in": "r²SCAN", "before_relaxation": {"source": "a calculated one from the Alexandria database", "space_group": "C2/m", "cell": {"a": 10.059, "b": 8.651, "c": 6.689, "beta": 125.74}, "sites": [["Mg", "4i", 0.0566, 0, 0.2517], ["Ir", "4i", 0.2638, 0, 0.1184], ["Sn", "4i", 0.4108, 0, 0.6406], ["Sn", "8j", 0.1997, 0.1983, 0.7418]]}}, "notes_on_the_results": {"notes": ["No lower state came from starting with parallel or opposed spins."]}, "run_times": {"relaxation_and_ground_state": ["The learned potential PET-MAD, first guess at the structure, which DFT may not use (10 atoms): 10 s on 4 vCPUs (Intel Xeon).", "r²SCAN single point, 3 runs (10 atoms): from 12 s (150 k-points, light settings) to 17 s (48 k-points, spin-polarised) on 4 vCPUs (AMD EPYC), summing to 42 s.", "r²SCAN single point, 8 runs: from 9 s (10 atoms, 150 k-points, spin-polarised, light settings) to 16 s (20 atoms, 75 k-points, spin-polarised, light settings) on 16 vCPUs (AMD EPYC), summing to 99 s.", "r²SCAN relaxation (10 atoms, 180 k-points, 6 steps): 14 s on 16 vCPUs (AMD EPYC).", "r²SCAN single point with band energies (10 atoms, 6×6×6 k-mesh, bands at 271 k-points): 14 s on 16 vCPUs (AMD EPYC).", "r²SCAN single point with density of states (10 atoms, 105 k-points, 840-point k-mesh for the density of states): 22 s on 16 vCPUs (AMD EPYC).", "r²SCAN+SOC single point with density of states (10 atoms, 105 k-points, 840-point k-mesh for the density of states): 45 s on 16 vCPUs (AMD EPYC).", "Together these used 55 vCPU-minutes."]}}